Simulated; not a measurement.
{"formula": "YbTe", "space_group": "Fm-3m", "property": "the band gap in LAK, TASK, mTASK or HLE17, semilocal stand-ins for a hybrid", "method": {"name": "a meta-GGA made for gaps, starting from the crystal as relaxed in r²SCAN+rVV10", "program": "VASP 6.6.1", "settings": {"functional": "LAK"}, "run_in": "LAK", "in_general": "Each meta-GGA is self-consistent on the ground state's structure and magnetic order, without spin–orbit coupling. In our tests against measured gaps, mean errors for s–p semiconductors and wide-gap insulators were: TASK +0.1 and −0.5 eV, mTASK +0.4 and +0.5, LAK −0.2 and −2.4, HLE17 −0.3 and −1.7, and r²SCAN −0.6 and −2.5. All were low for oxides with empty d shells, and TASK averaged −0.7 in oxides and fluorides. VASP gives the levels, and our own scripts find the band edges. Any check in GPAW calls Libxc through a wrapper of our own for LAK and HLE17, and makes some of its PAW files afresh.", "caveats": ["In an insulator, potentials of this kind put the f levels of Yb too near the Fermi level. So a real gap that involves them usually comes out too small, and is often missing where the shell holds electrons."]}, "notes": ["In an insulator, potentials of this kind put the f levels of Yb too near the Fermi level. So a real gap that involves them usually comes out too small, and is often missing where the shell holds electrons."], "values": {"band_gap_in_LAK_in_eV": 0, "excess_of_the_least_direct_gap_over_the_band_gap_in_LAK_in_eV": null}, "structure": {"cell": {"a": 6.226}, "sites": [["Yb", "4a", 0, 0, 0], ["Te", "4b", 0.5, 0.5, 0.5]], "relaxed_in": "r²SCAN+rVV10", "starting_structure": "a measured one from the Crystallography Open Database"}, "notes_on_the_results": {"notes": ["Band gap in LAK, by VASP, on the structure that r²SCAN+rVV10 gave: none, as the valence and conduction bands overlap, by at least 0.16 eV.", "Band gap in r²SCAN+rVV10 itself, by our DFT code in the ground state: none, as the valence and conduction bands overlap, by at least 0.17 eV."]}, "run_times": {"this_calculation": ["VASP, LAK ground state and band-edge search (2 atoms, 7×7×7 k-mesh): 79 s on 16 vCPUs (Intel Xeon)."]}}